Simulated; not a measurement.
{"material": "amorphous SiO₂/largely crystalline HfO₂ with an oxide layer of 75% P and 25% Po", "family": "dipole layers between amorphous silica and largely crystalline hafnia", "design": {"dopant": "P", "codopant": "Po", "share": 25}, "added_cations_1e14_per_cm2": {"P": 5.44, "Po": 1.81}, "method": "Learned potentials made this structure. NEP89 quenched the two films, and PET-MAD relaxed them, and then, with every mass set to 25 u, melted the middle of the stack at 5000 K, held it at 3200 K for 4.5 ps, cooled it to 1400 K in 9 ps and then to 100 K, and relaxed it. r²SCAN at 500 eV (PAW, Γ point, dipole correction) then relaxed it for up to 12 steps, towards 0.12 eV/Å. Atoms tagged 0 stayed where the potentials put them, and those tagged 2 moved as one body. The undoped stacks' and crystalline oxides' values were calculated beforehand in the DFT code, with the same PAW files. A threshold shift is the vacuum step of a blank, which is the same stack with a layer of HfO₂, less this stack's. In trials with P alone, no chain of bonds joined the silica to the hafnia in 3 of 16 cells. The shift of such a cell is that of two separate faces with the oxide between them, and not of a bonded gate stack.", "check_against_measurements": "This method missed its check: for six elements, differences between mean shifts were 0.32 V off, where 0.25 was allowed and predicting no change gives 0.44. That supports a large change's direction, and not its size. The other quantities are unchecked. No measured shift was compared for P. No measured shift was compared for Po.", "limits": "There is no silicon channel, gate metal or fixed charge, and the layer was put at the interface by hand. The potentials have no explicit long-range electrostatics. PET-MAD's energies favour large dipoles more than r²SCAN's do, so it probably exaggerates differences between layers. The slab's free faces can set its gap. The melt's height is fixed by an assumed volume for each oxide, which the added thickness mostly repeats.", "note": "This is one small glass. Its step scatters from glass to glass by 0.6 to 1.2 V, depending on the layer, so only the mean of many is a prediction. A state's shares are as the DFT code divides it among the atoms, and another division would give other shares.", "zero_of_the_shifts": "The blank only adds HfO₂ to HfO₂, which should shift nothing, yet its vacuum step lies 0.26 ± 0.05 V from that of the stack with no layer, for an unknown cause. So the zero of these shifts is unsure by about that much, and those from the blank were mostly more negative than the measured ones.", "threshold_shift_of_all_cells_V": {"mean": -1.216, "standard_error": 0.086, "cells": 121, "mean_from_the_stack_with_no_layer": -0.967}, "r2SCAN": {"vacuum_step_hafnia_less_silica_eV": 0.183, "slab_gap_eV": 2.534, "highest_filled_state_shares": {"O": 0.96, "Si": 0.0, "Hf": 0.04, "P": 0.0, "Po": 0.0}, "lowest_empty_state_shares": {"O": 0.46, "Si": 0.01, "Hf": 0.03, "P": 0.02, "Po": 0.48}, "threshold_shift_V": -1.809, "largest_force_left_eV_per_angstrom": 0.695, "dopants": {"P": {"effective_coordination_number": 3.94, "oxygen_bond_angstrom": 1.538, "share_of_its_oxygens_on_Si": 0.13, "share_of_its_oxygens_on_Hf": 0.61}, "Po": {"effective_coordination_number": 4.24, "oxygen_bond_angstrom": 2.138, "share_of_its_oxygens_on_Si": 0.33, "share_of_its_oxygens_on_Hf": 0.22}}, "Si_O_Si_bridges": 45, "oxygens_on_one_Si": 6, "O_O_bonds": 0}, "structure_from_the_learned_potentials": {"cell_angstrom": [10.5, 10.5, 30.0], "elements": "O Si O O O O O O O O O O O Si Si Si O O Si Si O O O O Si Si O Si Si O Si O Si O O O O Si O Si Si O O O Si O O O O O Si O O O O O O O Si O Si O Si O O Si Si Si Si O O O O Hf O O O Hf O O O Hf O O Hf O O Hf Hf O O Hf O O O O Hf O O O O Hf Hf O Hf O Hf Hf O Hf O O O Hf O O Hf O O Hf O O O Hf Hf O Hf O O O O Hf Hf O O Hf O O O O O Hf O O O O O P O O O O P O O O O P Po O O O O O O O O P Po P P", "tags": "100110001110111100110010000011100110110001111101011010011110000111001100121121222111221122211111122121222221211212221121221121112212211221112221111111111111111111111111111", "positions_angstrom": [[7.508, 8.813, 12.172], [8.002, 7.991, 5.982], [7.133, 3.147, 7.352], [7.879, 6.534, 9.377], [0.968, 5.416, 10.347], [8.863, 3.274, 5.445], [6.727, 7.056, 5.595], [1.797, 2.548, 8.432], [4.106, 1.928, 13.595], [3.15, 4.076, 14.642], [3.182, 6.816, 10.956], [3.029, 1.208, 6.518], [8.763, 0.367, 11.206], [6.156, 9.511, 12.785], [10.065, 3.068, 13.437], [3.47, 8.261, 11.674], [7.755, 9.486, 5.32], [6.931, 1.698, 5.096], [4.786, 4.042, 11.041], [0.877, 8.136, 13.042], [6.109, 5.636, 7.728], [7.339, 0.576, 7.456], [10.046, 2.834, 10.379], [2.779, 5.827, 8.333], [5.842, 5.8, 6.141], [6.678, 1.872, 8.223], [9.803, 2.257, 7.9], [6.895, 0.259, 5.897], [4.77, 9.168, 9.429], [0.543, 4.12, 12.722], [0.209, 5.444, 11.817], [10.271, 7.116, 8.113], [10.006, 3.238, 6.582], [1.001, 6.633, 12.559], [5.016, 2.453, 10.903], [5.298, 10.439, 5.9], [5.812, 5.127, 10.352], [6.04, 1.189, 10.76], [10.113, 4.796, 7.028], [2.876, 5.554, 6.734], [8.895, 7.682, 8.771], [7.121, 1.938, 9.769], [6.19, 0.578, 12.246], [5.809, 10.295, 9.942], [8.892, 9.269, 11.455], [10.327, 1.641, 12.709], [8.03, 8.326, 7.566], [3.327, 4.323, 10.448], [1.516, 6.285, 6.148], [2.359, 8.73, 12.772], [10.027, 1.364, 11.152], [4.183, 9.732, 8.065], [3.366, 9.505, 20.065], [0.881, 2.665, 5.933], [4.234, 6.1, 6.01], [9.192, 8.643, 10.004], [9.77, 7.23, 16.641], [3.48, 9.246, 10.404], [2.536, 5.664, 9.968], [3.01, 3.944, 6.54], [10.464, 6.344, 6.689], [6.355, 4.455, 5.325], [4.367, 0.51, 7.103], [9.138, 5.782, 11.872], [0.558, 0.759, 9.994], [6.296, 6.256, 9.219], [2.219, 2.569, 6.852], [7.271, 3.165, 5.74], [0.376, 2.149, 9.109], [5.458, 7.681, 9.35], [9.401, 7.14, 5.683], [5.075, 1.674, 8.006], [7.189, 4.752, 20.892], [9.342, 10.183, 24.476], [3.853, 2.127, 21.148], [0.938, 7.656, 21.266], [5.841, 8.72, 23.083], [9.324, 0.688, 20.794], [2.341, 0.943, 22.896], [2.342, 3.468, 23.085], [7.592, 0.977, 24.852], [6.179, 4.926, 17.326], [0.814, 9.516, 18.231], [9.944, 3.962, 19.466], [7.59, 7.601, 23.373], [4.09, 6.227, 24.844], [3.235, 1.634, 16.231], [2.482, 0.591, 20.799], [2.342, 10.185, 24.478], [4.093, 9.035, 24.904], [9.34, 0.937, 22.893], [10.018, 5.622, 17.93], [7.913, 2.094, 21.158], [6.733, 1.32, 17.056], [3.591, 9.429, 17.502], [8.745, 9.437, 20.186], [7.796, 3.453, 19.667], [4.092, 0.977, 24.848], [2.342, 8.718, 23.086], [0.955, 6.519, 19.034], [5.842, 6.194, 22.891], [3.992, 3.163, 19.425], [4.091, 2.352, 23.377], [9.341, 3.463, 23.088], [5.842, 4.936, 24.473], [7.588, 3.787, 24.903], [4.09, 7.604, 23.375], [2.066, 0.228, 17.378], [7.59, 9.035, 24.9], [2.396, 6.354, 20.638], [6.783, 5.573, 15.614], [0.593, 3.784, 24.903], [8.123, 4.535, 17.857], [5.842, 10.186, 24.476], [9.343, 8.714, 23.085], [0.589, 6.225, 24.853], [7.353, 8.205, 19.199], [6.22, 6.387, 18.693], [9.345, 6.187, 22.892], [2.388, 3.632, 16.521], [2.336, 6.192, 22.894], [4.092, 3.786, 24.902], [0.63, 10.298, 20.748], [0.05, 8.359, 19.637], [0.591, 7.598, 23.378], [4.0, 4.887, 20.383], [5.719, 6.077, 20.808], [7.999, 9.695, 17.638], [0.592, 9.034, 24.904], [7.591, 6.228, 24.844], [1.098, 4.77, 21.18], [2.341, 4.936, 24.476], [7.59, 2.35, 23.378], [7.048, 7.594, 21.04], [5.946, 3.303, 18.85], [0.592, 2.349, 23.377], [5.841, 3.469, 23.082], [1.894, 3.654, 19.139], [3.448, 7.333, 18.89], [9.014, 7.122, 19.016], [5.844, 0.943, 22.896], [9.342, 4.935, 24.476], [0.589, 0.975, 24.848], [0.61, 2.31, 20.956], [4.089, 7.267, 21.346], [4.952, 8.478, 12.338], [5.985, 9.763, 14.376], [0.782, 3.685, 20.198], [8.615, 1.39, 18.763], [10.217, 9.008, 12.349], [0.911, 4.84, 16.752], [0.776, 2.067, 17.204], [4.356, 3.408, 13.975], [0.096, 2.668, 14.974], [9.035, 1.16, 16.282], [4.818, 4.252, 12.735], [8.45, 7.707, 14.459], [3.982, 8.742, 18.85], [5.142, 1.025, 15.357], [5.507, 3.232, 15.038], [9.706, 5.686, 14.698], [8.523, 3.525, 13.575], [0.786, 0.245, 15.604], [0.48, 7.995, 14.641], [2.799, 1.333, 18.93], [5.485, 8.965, 18.945], [4.01, 4.228, 17.463], [9.718, 7.214, 15.141], [7.858, 5.572, 13.673], [0.033, 1.494, 15.979], [8.04, 0.689, 17.497]]}, "structure_after_r2SCAN": {"cell_angstrom": [10.5, 10.5, 30.0], "elements": "O Si O O O O O O O O O O O Si Si Si O O Si Si O O O O Si Si O Si Si O Si O Si O O O O Si O Si Si O O O Si O O O O O Si O O O O O O O Si O Si O Si O O Si Si Si Si O O O O Hf O O O Hf O O O Hf O O Hf O O Hf Hf O O Hf O O O O Hf O O O O Hf Hf O Hf O Hf Hf O Hf O O O Hf O O Hf O O Hf O O O Hf Hf O Hf O O O O Hf Hf O O Hf O O O O O Hf O O O O O P O O O O P O O O O P Po O O O O O O O O P Po P P", "tags": "100110001110111100110010000011100110110001111101011010011110000111001100121121222111221122211111122121222221211212221121221121112212211221112221111111111111111111111111111", "positions_angstrom": [[7.642, 8.754, 12.302], [8.002, 7.991, 5.982], [7.133, 3.147, 7.352], [7.928, 6.507, 9.381], [1.11, 5.294, 10.343], [8.863, 3.274, 5.445], [6.727, 7.056, 5.595], [1.797, 2.548, 8.432], [4.733, 1.994, 13.797], [4.056, 4.134, 14.986], [3.35, 6.694, 10.963], [3.029, 1.208, 6.518], [8.997, 0.324, 11.452], [6.269, 9.464, 12.841], [10.904, 2.754, 13.548], [3.603, 8.161, 11.668], [7.755, 9.486, 5.32], [6.931, 1.698, 5.096], [4.874, 3.995, 10.969], [1.041, 7.977, 13.048], [6.109, 5.636, 7.728], [7.339, 0.576, 7.456], [10.204, 2.704, 10.462], [2.779, 5.827, 8.333], [5.842, 5.8, 6.141], [6.678, 1.872, 8.223], [9.803, 2.257, 7.9], [6.895, 0.259, 5.897], [4.808, 9.134, 9.402], [1.115, 3.915, 12.688], [0.495, 5.188, 11.863], [10.271, 7.116, 8.113], [10.006, 3.238, 6.582], [1.156, 6.481, 12.56], [5.115, 2.395, 10.935], [5.298, 10.439, 5.9], [5.904, 5.073, 10.297], [6.123, 1.13, 10.764], [10.113, 4.796, 7.028], [2.876, 5.554, 6.734], [8.895, 7.682, 8.771], [7.188, 1.87, 9.755], [6.365, 0.515, 12.239], [5.829, 10.259, 9.948], [9.001, 9.193, 11.53], [10.996, 1.396, 12.647], [8.03, 8.326, 7.566], [3.452, 4.217, 10.286], [1.516, 6.285, 6.148], [2.481, 8.629, 12.727], [10.317, 1.218, 11.196], [4.183, 9.732, 8.065], [4.724, 9.539, 20.322], [0.881, 2.665, 5.933], [4.234, 6.1, 6.01], [9.145, 8.678, 10.004], [10.445, 6.982, 16.762], [3.542, 9.14, 10.397], [2.651, 5.588, 9.949], [3.01, 3.944, 6.54], [10.464, 6.344, 6.689], [6.355, 4.455, 5.325], [4.367, 0.51, 7.103], [9.411, 5.259, 12.025], [0.603, 0.624, 9.857], [6.347, 6.233, 9.21], [2.219, 2.569, 6.852], [7.271, 3.165, 5.74], [0.39, 2.078, 9.089], [5.52, 7.663, 9.325], [9.401, 7.14, 5.683], [5.075, 1.674, 8.006], [8.674, 4.822, 21.105], [10.912, 10.29, 24.766], [5.372, 2.203, 21.404], [2.486, 7.748, 21.553], [7.412, 8.827, 23.372], [10.878, 0.81, 21.108], [3.912, 1.05, 23.186], [3.913, 3.575, 23.374], [9.163, 1.084, 25.142], [7.516, 5.0, 17.844], [2.297, 9.679, 18.506], [11.432, 4.085, 19.72], [9.161, 7.708, 23.662], [5.661, 6.335, 25.134], [4.961, 1.593, 16.459], [3.985, 0.686, 21.083], [3.913, 10.292, 24.767], [5.663, 9.142, 25.194], [10.91, 1.044, 23.183], [11.337, 5.806, 18.245], [9.47, 2.202, 21.453], [8.188, 1.377, 17.025], [5.06, 9.425, 17.784], [10.254, 9.606, 20.466], [9.289, 3.485, 19.931], [5.663, 1.084, 25.137], [3.913, 8.825, 23.375], [2.404, 6.679, 19.283], [7.413, 6.301, 23.181], [5.477, 3.226, 19.712], [5.662, 2.46, 23.667], [10.912, 3.57, 23.378], [7.412, 5.044, 24.763], [9.159, 3.894, 25.192], [5.661, 7.711, 23.664], [3.611, 0.261, 17.6], [9.161, 9.142, 25.189], [3.934, 6.475, 20.912], [7.897, 5.046, 15.999], [2.164, 3.891, 25.192], [9.53, 4.688, 18.234], [7.413, 10.293, 24.766], [10.914, 8.821, 23.374], [2.16, 6.332, 25.142], [8.822, 8.398, 19.51], [7.71, 6.608, 19.027], [10.916, 6.294, 23.181], [3.659, 3.834, 16.963], [3.907, 6.299, 23.184], [5.663, 3.894, 25.192], [2.152, 10.375, 21.088], [1.58, 8.505, 19.953], [2.162, 7.705, 23.668], [5.548, 4.98, 20.598], [7.275, 6.215, 21.125], [9.337, 9.799, 17.922], [2.163, 9.141, 25.194], [9.162, 6.335, 25.134], [2.701, 4.825, 21.375], [3.912, 5.043, 24.765], [9.161, 2.457, 23.668], [8.623, 7.71, 21.348], [7.418, 3.309, 19.125], [2.163, 2.456, 23.666], [7.412, 3.576, 23.372], [3.348, 3.729, 19.275], [4.982, 7.369, 19.175], [10.518, 7.367, 19.257], [7.415, 1.05, 23.185], [10.912, 5.042, 24.766], [2.16, 1.082, 25.138], [2.137, 2.398, 21.138], [5.63, 7.375, 21.624], [5.069, 8.454, 12.357], [6.118, 9.793, 14.431], [2.283, 3.779, 20.398], [9.976, 1.521, 18.907], [10.324, 8.765, 12.347], [2.264, 5.088, 17.025], [2.282, 2.175, 17.16], [4.979, 3.51, 13.94], [1.366, 2.37, 14.864], [10.585, 1.013, 16.506], [4.817, 4.314, 12.602], [8.866, 7.307, 14.715], [5.452, 8.804, 19.155], [6.36, 1.284, 15.122], [6.469, 3.561, 14.367], [10.424, 5.465, 14.797], [9.388, 3.084, 14.037], [2.378, 0.205, 15.792], [0.819, 7.91, 14.672], [4.256, 1.406, 19.157], [6.923, 9.132, 19.339], [5.444, 4.276, 17.753], [10.232, 6.956, 15.281], [8.503, 5.045, 14.021], [1.509, 1.404, 16.049], [9.413, 0.782, 17.651]]}, "run_times": ["melt and quench of 2 cells with the learned potential PET-MAD, 64 runs (171 atoms): 2,550 to 6,141 s each on 4 vCPUs (AMD EPYC, Intel Xeon).", "r²SCAN relaxation, 126 runs (171 atoms): 370 to 3,231 s each on 16 vCPUs (AMD EPYC, Intel Xeon).", "HSE06 single point, 4 runs (171 atoms): 713 to 1,000 s each on 16 vCPUs (AMD EPYC)."]}